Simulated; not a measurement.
{"formula": "C7H7CuNO6", "space_group": "C2/c", "property": "Bader charges", "method": {"name": "r²SCAN+rVV10, with Bader's analysis of the density", "program": "our DFT code", "known_error": "In our tests on over 100 crystals, our DFT code's and VASP's mean charges of an element differed by 0.01 e in the median, and by about 0.3 e at most, in perchlorates, where our DFT code's match a calculation with all the electrons."}, "notes": ["Sites are numbered by element in the order of the structure's list, and are given only where an element's atoms differ by 0.05 e or more.", "A Bader charge is not an oxidation state: in a salt it's usually smaller, and in an alloy it also counts how the atoms share the space.", "Our own script averages the atoms' charges, and gives any maximum of the density on a bond between two like atoms of a non-metal or metalloid to those atoms.", "The remaining notes are on the crystal's structure and ground state.", "r²SCAN binds monovalent Cu in oxides too weakly against divalent Cu and the metal, by about 0.1 eV for each Cu atom in our test against measurement. So it makes Cu₂O unstable against CuO and Cu, though the real one is stable.", "Without a U, the gap in r²SCAN+rVV10 of a compound with moments on an open d shell can be several times too narrow.", "r²SCAN+rVV10 can choose the wrong magnetic order, or give one to a crystal that really has none."], "caution": "The crystal's structure or ground state is in some doubt; see the notes after the results.", "structure": {"cell": {"a": 10.082, "b": 11.804, "c": 6.843, "beta": 105.83}, "sites": [["N", "4e", 0, 0.1606, 0.25], ["H", "4e", 0, 0.8343, 0.25], ["H", "8f", -0.0773, 0.4056, 0.8874], ["H", "8f", 0.1096, 0.2746, 0.6004], ["H", "8f", 0.1959, 0.1532, 0.2147], ["Cu", "4e", 0, 0.3376, 0.25], ["C", "4e", 0, 0.926, 0.25], ["C", "8f", 0.1108, 0.1028, 0.2336], ["C", "8f", 0.1167, 0.0148, 0.7389], ["C", "8f", 0.2438, 0.0778, 0.7297], ["O", "8f", 0.0406, 0.3342, 0.5428], ["O", "8f", 0.1444, 0.4761, 0.2484], ["O", "8f", 0.2345, 0.1825, 0.7005]], "relaxed_in": "r²SCAN+rVV10", "starting_structure": "a measured one from the Crystallography Open Database"}, "values": {"mean_charges_e": {"N": -1.31, "H": 0.43, "Cu": 1.26, "C": 0.64, "O": -1.25}, "charges_of_unlike_sites_e": {"H1": 0.13, "H2": 0.65, "H3": 0.65, "H4": 0.15, "C1": -0.03, "C2": 0.53, "C3": -0.01, "C4": 1.74}, "mean_basin_volumes_Å3": {"N": 12.2, "H": 3.0, "Cu": 9.5, "C": 7.9, "O": 15.8}}, "ground_state": {"method": "r²SCAN+rVV10", "program": "our DFT code", "energy_above_hull_meV_per_atom": 157, "magnetic_order": "ferromagnetic", "kind_of_order_is_decided_in_this_method": false}, "notes_on_the_results": {"notes": ["The remaining notes are on the crystal's structure and ground state.", "Its volume ends 10% smaller than in the measured structure from which it began. The calculation leaves out thermal and zero-point expansion.", "The magnetic order is undecided, since the lowest states are too close to rank with confidence.", "The gap depends on the order: in r²SCAN+rVV10 and on the same k-points, another state, with opposed spins and no net moment, has a gap that is 0.14 eV wider."]}, "run_times": {"this_property": ["Our DFT code, r²SCAN+rVV10 single point with Bader charges (44 atoms, 96 k-points, spin-polarised): 62 s on 16 vCPUs (AMD EPYC)."]}}